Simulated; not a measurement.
{"formula": "GaP", "space_group": "F-43m", "property": "Seebeck coefficient against doping and temperature", "of": {"carriers": "electrons"}, "method": {"name": "Boltzmann equation at a constant relaxation time, on r²SCAN's bands with spin–orbit coupling", "program": "The DFT code and BoltzTraP2 26.3.1", "known_error": "In our only tests with gaps over 1 eV in r²SCAN, on three oxides and TiCoSb, whose gaps reach 2.2 eV, it fell short of all 14 measured coefficients, typically by a third."}, "notes": ["BoltzTraP2 interpolated the bands from 376 k-points that symmetry leaves distinct, and misses further points near the edges by about 1 meV.", "Each mass is that of one parabolic band with as many electrons and the same conductivity or Seebeck coefficient.", "While one sign of carrier conducts, the coefficient depends on how the relaxation time changes with energy, and not on its length. The second set of values has scattering in proportion to the density of states, which in doped crystals missed measurements by more, nearly always falling short, and sometimes had the wrong sign.", "Doping only moves the Fermi level in the static crystal's bands, which is crude at 10²¹ per cm³. Phonon drag and polarons are left out, and whether the crystal can be so doped or so heated isn't calculated.", "The remaining notes are on the crystal's structure and ground state.", "The gap in r²SCAN is typically 20 to 30% too narrow, by our tests."], "caution": "Some of these results are doubtful; see the notes after them.", "structure": {"cell": {"a": 5.451}, "sites": [["Ga", "4a", 0, 0, 0], ["P", "4c", 0.25, 0.25, 0.25]], "relaxed_in": "r²SCAN", "starting_structure": "a measured one from the Crystallography Open Database"}, "values": {"net_doping_per_cm3": [1e+18, 1e+19, 1e+20, 1e+21], "seebeck_coefficient_microvolt_per_K": {"300 K": [-524, -328, -147, -56], "600 K": [-624, -426, -237, -105], "900 K": [-694, -496, -304, -147]}, "seebeck_coefficient_with_scattering_by_density_of_states_microvolt_per_K": {"300 K": [-470, -275, -106, -23], "600 K": [-563, -366, -178, -53], "900 K": [-621, -423, -231, -85]}, "conductivity_over_relaxation_time_1e18_per_ohm_m_s": {"300 K": [0.083, 0.83, 7.9, 68], "600 K": [0.076, 0.76, 7.4, 70], "900 K": [0.073, 0.73, 7.2, 71]}, "undoped_seebeck_coefficient_microvolt_per_K": {"900 K": -134}, "undoped_seebeck_coefficient_with_scattering_by_density_of_states_microvolt_per_K": {"900 K": -31}, "undoped_conductivity_over_relaxation_time_1e18_per_ohm_m_s": {"900 K": 0.0002}, "undoped_carriers_of_each_sign_per_cm3": {"900 K": 1600000000000000.0}, "fermi_level_above_the_conduction_band_bottom_eV": {"300 K": [-0.09, -0.03, 0.05, 0.25], "600 K": [-0.24, -0.12, 0.01, 0.23], "900 K": [-0.42, -0.24, -0.05, 0.21]}, "conductivity_mass_in_electron_masses": {"300 K": [0.34, 0.34, 0.36, 0.41], "600 K": [0.37, 0.37, 0.38, 0.4], "900 K": [0.39, 0.39, 0.39, 0.4]}, "seebeck_mass_in_electron_masses": {"300 K": [1.3, 1.3, 1.3, 1.9], "600 K": [1.4, 1.4, 1.4, 1.9], "900 K": [1.6, 1.6, 1.6, 2.0]}, "highest_power_factor_over_relaxation_time_1e10_W_per_m_K2_s": {"300 K": 22, "600 K": 77, "900 K": 150}, "doping_at_that_power_factor_per_cm3": {"300 K": 1e+21, "600 K": 1e+21, "900 K": 1e+21}, "seebeck_coefficient_at_that_power_factor_microvolt_per_K": {"300 K": -56, "600 K": -105, "900 K": -147}, "with_a_coefficient_of_at_least_100_microvolt_per_K": {"highest_power_factor_over_relaxation_time_1e10_W_per_m_K2_s": {"300 K": 17}, "doping_at_that_power_factor_per_cm3": {"300 K": 1e+20}, "seebeck_coefficient_at_that_power_factor_microvolt_per_K": {"300 K": -142}}, "gap_of_these_bands_eV": 1.81}, "ground_state": {"method": "r²SCAN", "program": "dft", "energy_above_hull_meV_per_atom": 0, "magnetic_order": "none"}, "notes_on_the_results": {"notes": ["The bands have a gap of 1.81 eV, against a gap of 1.84 eV without spin–orbit coupling.", "Within 0.3 eV of their bottom, the conduction bands have minima at a point near k = (0.85, 0, 0) (6 valleys), at L (4 valleys, 0.20 eV higher) and at X (3 valleys, 0.25 eV higher). Here k is in the reciprocal axes of the conventional cell. Valleys with a barrier of under 15 meV between them count as one.", "The undoped values hang on the gap, and the coefficient above all on the assumption that electrons and holes have the same relaxation time. At 900 K they hold only for a perfect crystal, since a real one's defects can outnumber so few carriers. At 900 K the coefficient can be tens of μV/K off, since the sums count no state over 18 kT from the Fermi level. At 300 and 600 K the gap is too wide for the sums to give them.", "The highest power factor is sought among the dopings of 10¹⁷ to 10²¹ per cm³ that give the coefficient the carriers' own sign, and leave the Fermi level within 0.5 eV of the gap. At 300, 600 and 900 K it is still rising at one of those limits. At 300 K its coefficient is under 100 μV/K in size, so the carriers' own conduction of heat would leave a poor thermoelectric."]}, "run_times": {"this_property": ["r²SCAN+SOC single point with band energies, 4 runs (2 atoms, 6×6×6 k-mesh): from 4 s (bands at 29 k-points) to 13 s (bands at 195 k-points) on 4 vCPUs, summing to 32 s.", "BoltzTraP2, band interpolation and Boltzmann transport (2 atoms, 10 bands, 376 irreducible k-points): 37 s on 4 vCPUs (AMD EPYC).", "BoltzTraP2, band interpolation and search for valleys (2 atoms, 10 bands, 376 irreducible k-points): 51 s on 4 vCPUs (AMD EPYC).", "Together these used 8.0 vCPU-minutes."]}}